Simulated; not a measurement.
{"formula": "Np2AsON", "space_group": "P3m1", "property": "Mössbauer parameters", "of": {"nucleus": "237Np"}, "method": {"name": "r²SCAN", "program": "dft", "known_error": "In our tests its isomer shifts missed 6 measured ones by 6 mm/s on average, of a range of 92."}, "notes": ["The parameters are for atoms at rest. They are calculated with harder PAW data than usual. Velocities are for the γ ray of 59.54 keV. The coupling is eQVzz, for the ground level's tabulated quadrupole moment Q of +3886 mb (Stone, IAEA, INDC(NDS)-0833, 2021). A site's number counts its element's sites in the structure's order.", "The isomer shift is against NpAl₂, from the density at the nucleus by a straight line that is fitted to the measured shifts of 6 sites. So few sites, of which only one is in a metal, make the known error itself unsure. The one of Np(VI) was missed by 16 mm/s when it was left out of the fit. We haven't compared this nucleus's calculated couplings with measured ones.", "Spin–orbit coupling is left out, which can move the gradients at and beside Np. In our tests it moved some heavy elements' by next to nothing, and Bi's in Bi₂Se₃ by over half.", "The gradients are those of the magnetic state, whose order, uneven filling of the orbitals or slight distortion can give a site a gradient or an asymmetry that the structure's symmetry forbids.", "The remaining notes are on the crystal's structure and ground state.", "A partly filled 5f shell has several states in r²SCAN, and a calculation can end in one that is up to 0.1 eV per atom above the lowest, with another gap and another ranking of the magnetic orders. In our tests, r²SCAN's volumes for metals with moments on uranium, plutonium or americium ran from 6% too small to 15% too large.", "The ground state's moments on neptunium are the spins alone, without the orbital moments that spin–orbit coupling brings. The real moments on neptunium, and their order, may be quite different, and in many such metals they vanish.", "DFT can miss strong correlation in the 5f bands of neptunium, so the real states at the Fermi level may be quite different.", "r²SCAN can give a metal moments that are too large, or that the real one lacks, and can choose the wrong order."], "caution": "The crystal's structure or ground state is in some doubt; see the notes after the results.", "structure": {"cell": {"a": 3.87, "c": 6.771}, "sites": [["Np", "1a", 0, 0, 0], ["Np", "1b", "1/3", "2/3", 0.431], ["As", "1c", "2/3", "1/3", 0.7126], ["O", "1a", 0, 0, 0.3434], ["N", "1b", "1/3", "2/3", 0.0931]], "relaxed_in": "r²SCAN", "starting_structure": "a guess, made by putting other elements into another crystal's structure, and relaxing or resizing it with learned potentials"}, "values": {"sites": {"Np1": {"isomer_shift_mm_per_s": -6, "quadrupole_coupling_mm_per_s": null}, "Np2": {"isomer_shift_mm_per_s": -3, "quadrupole_coupling_mm_per_s": null}}, "mean_isomer_shift_mm_per_s": -5}, "ground_state": {"method": "r²SCAN", "program": "dft", "energy_above_hull_meV_per_atom": 0, "magnetic_order": "ferromagnetic"}, "notes_on_the_results": {"notes": ["At Np1 the calculation gives a quadrupole coupling eQVzz of +17.27 mm/s, from Vzz = +8.82 along c (towards a neighbouring O) and η = 0, with Vzz in 10²¹ V/m².", "At Np2 the calculation gives a quadrupole coupling eQVzz of −20.15 mm/s, from Vzz = −10.3 along c (towards a neighbouring N) and η = 0, with Vzz in 10²¹ V/m².", "No quadrupole coupling is given as a value, since the f shell may be partly filled, and this calculation can't be relied on for which of its orbitals are filled.", "No hyperfine field is given, since at Np it usually comes mostly from the 5f electrons' orbital moment, which needs spin–orbit coupling.", "The remaining notes are on the crystal's structure and ground state.", "The ground state's bands, in r²SCAN, touch or overlap only slightly, and that functional can close a real gap.", "Spin–orbit coupling takes the ground state's density of states at the Fermi level from 0.17 to 0.21 per eV per atom."]}, "run_times": {"this_property": ["r²SCAN single point with electric field gradients, 2 runs (5 atoms, spin-polarised, 800 eV cutoff): 3.6 min (2,890 k-points) and 7.3 min (5,184 k-points) on 16 vCPUs (Intel Xeon)."]}}